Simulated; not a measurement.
{"formula": "ZrO2", "crystal": "monoclinic ZrO2", "space_group": "P2_1/c", "property": "how much a point defect lowers the lattice thermal conductivity", "of": {"defect": "Sn on Zr's site", "site": "4e (0.2237, 0.0419, 0.2903)", "charge": 0, "unpaired_electrons": 0, "guest's_distance_from_that_site_in_r²SCAN_Å": 0.07, "masses_amu": {"Sn": 118.7, "Zr": 91.2}, "1e20_per_cm3_as_percent_of_the_atoms": 0.12}, "series": ["Defects on Zr's site in monoclinic ZrO2, at a charge of 0, as scatterers of heat", "Sn on Zr's site in monoclinic ZrO2, at each charge, as a scatterer of heat", "Sn on Zr's site in different crystals, at a charge of 0, as a scatterer of heat"], "method": {"programs": "VASP 6.6.1 for the forces, phono3py 4.13 for three-phonon scattering and the Boltzmann equation, FourPhonon 1.3 for four-phonon scattering, and our own scripts for the sum over the three lowest branches, isotope scattering (by Tamura's formula), relaxations, force constants and T-matrix", "steps": ["The defect's spin and starting structure were taken from a separate search of ours in VASP, among several structures.", "It was relaxed in r²SCAN in supercells of 72 and 144 sites, and from r²SCAN's structure in HSE06 and in PBEsol in 72, each at that method's own lattice constants. Its distances and stretching constants are given for the large supercell in r²SCAN, and for the small one in the other two.", "In each of those, force constants were calculated for the guest and its first neighbours, and for any far-moved or spin-bearing atoms and their neighbours, by moves of ±0.02 Å, with symmetry used for equivalent atoms. In r²SCAN's small supercell that was done for the nearest 14 atoms, out to about the second neighbours, and every method takes the outer ones' part from there. HSE06 and PBEsol take the change from the small supercell to the large one from r²SCAN. Further out, to about 9 Å, the change in the force constants comes from the defect's strain and the pure crystal's third-order constants.", "Each phonon's rate of scattering is the T-matrix's, which holds to all orders for one defect in an endless crystal (after Mingo and others, 2010). It's averaged over the defect's orientations, multiplied by the concentration, and added to the phonon's other rates. A rate that is given for a frequency is a weighted mean over the phonons within about 12% of it, each scaled to it as the fourth power (or within about 20% and as the square, for the pure crystal's). So near a sharp resonance it can be far from the rate at that very frequency. Mass and bonds interfere, so their separate parts don't add up to the whole. A resonance here is a frequency at which one scattering channel's phase shift rises through an odd multiple of π/2, where that channel scatters as strongly as it can. It may be sharp or very broad, and is counted only if the shift goes on by at least 0.1π before it falls back. The shifts are found with the crystal's spectrum smoothed over about 0.2% of its highest frequency, so a resonance that needs a sharper feature of that spectrum, such as a flat band's edge, isn't counted. In 200 tests on coarser grids of frequencies and wavevectors, 96% gave the same result within 3%. In the others the lowest resonance moved by up to 60%, or was found on only one grid.", "The pure crystal was relaxed in each method, at 0 K and with no thermal expansion. HSE06's was relaxed in r²SCAN with the hybrid's change in the forces and stress added, as found in a supercell of 72 atoms.", "Its harmonic force constants come from moving each atom by ±0.02 Å, in r²SCAN in a supercell of 144 atoms. HSE06's and PBEsol's are those, plus the method's own difference from r²SCAN in 72 atoms. Each supercell has one k-point, away from Γ, and a cutoff of 420 eV. The dipoles' long-range part has VASP's Born charges in PBEsol, and the electronic permittivity in r²SCAN from our DFT code. It's multiplied by 1.04 in HSE06 and 0.92 in PBEsol, as fitted to their distant force constants.", "Its third- and fourth-order constants were fitted to the forces in small, randomly shaken supercells, in r²SCAN and in PBEsol. HSE06 has no fit of its own. It takes r²SCAN's, with the third order multiplied by 1.03, the ratio of the two methods' cubic forces in one shaken supercell.", "The conductivity is the lattice's alone, with three-phonon, four-phonon and natural isotope scattering, and is a mean over directions unless one is named. Relaxation times were summed over a mesh of 2,197 wavevectors, except in the three lowest branches, which our own script summed over 6,000 distinct ones that crowd towards Γ. There the three- and four-phonon rates are interpolated, with the three-phonon ones near Γ calculated on meshes two and four times as fine. For longer waves than were calculated, both are taken to fall as the square of the frequency. What the full solution of the Boltzmann equation adds to the relaxation times' result was taken from a mesh of 125 wavevectors, and the tunnelling between branches was added."], "known_error": "This method missed our pass mark against measurements at 300 K. For 11 impurities that give few free carriers, r²SCAN's added thermal resistivity is typically off by a factor of 1.6, either way, where the mark was 1.5. The worst three are off by 2.5 to 3, and the conductivity itself typically by 22%. Of 21 pairs of their samples that differ clearly, 15 are in the right order. A twelfth impurity gave no result. No oxide is in that check. The change in the force constants is cut off beyond the nearest atoms, in every method alike. Against r²SCAN's own forces for a frozen sound wave, on ten dopants, that put the bonds' part of the scattering off by about 10% in the middle of the acoustic band, and by a typical factor of 1.5 (2.7 at worst) at the lowest frequencies tested, either way. Against published calculations of 12 defects, r²SCAN's added resistivity is within 40% for nine. For three shallow dopants it's about two to four times smaller than theirs, which we haven't explained."}, "results": {"r²SCAN": {"mean_conductivity_at_300_K_W_per_m_K": {"pure": 10.9, "1e17 per cm³": 10.9, "1e18 per cm³": 10.9, "1e19 per cm³": 10.8, "1e20 per cm³": 9.95, "1e21 per cm³": 7.02}, "defects_per_cm3_that_lower_it_by": {"a tenth": 1.3e+20, "half": "over 1e21"}, "with_1e20_defects_per_cm3": {"fall_at_300_K_percent": 8.4, "added_thermal_resistivity_at_300_K_m_K_per_kW": 8.4, "conductivity_at_300_K_with_part_of_the_scattering_W_per_m_K": {"the change of mass alone": 10.8, "the change of the bonds alone": 10.1}, "other_conductivities_W_per_m_K": {"along a, at 300 K": {"pure": 10.6, "with_defects": 9.67}, "along b, at 300 K": {"pure": 12.6, "with_defects": 11.5}, "across a and b, at 300 K": {"pure": 9.39, "with_defects": 8.67}, "at 200 K": {"pure": 17.6, "with_defects": 15.2}, "at 400 K": {"pure": 8.03, "with_defects": 7.56}, "at 600 K": {"pure": 5.47, "with_defects": 5.28}, "with boundaries that limit free paths to 20 nm, at 300 K": {"pure": 5.2, "with_defects": 4.92}, "with boundaries that limit free paths to 100 nm, at 300 K": {"pure": 7.6, "with_defects": 6.98}, "with boundaries that limit free paths to 1000 nm, at 300 K": {"pure": 9.68, "with_defects": 8.81}}, "below_which_half_of_the_heat_is_carried_by_relaxation_times_at_300_K": {"frequency_THz": {"pure": 2.9}, "free_path_nm": {"pure": 27}}, "mean_scattering_rates_of_phonons_at_300_K_per_ns": {"1.5 THz": {"by_the_defects": 1.9, "by_their_mass_alone": 0.051, "by_their_bonds_alone": 1.7, "in_the_pure_crystal": 55}, "2 THz": {"by_the_defects": 8.3, "by_their_mass_alone": 0.18, "by_their_bonds_alone": 6.5, "in_the_pure_crystal": 85}, "3 THz": {"by_the_defects": 61, "by_their_mass_alone": 1.7, "by_their_bonds_alone": 48, "in_the_pure_crystal": 170}, "4 THz": {"by_the_defects": 36, "by_their_mass_alone": 6.2, "by_their_bonds_alone": 30, "in_the_pure_crystal": 270}, "6 THz": {"by_the_defects": 25, "by_their_mass_alone": 7.0, "by_their_bonds_alone": 22, "in_the_pure_crystal": 480}, "8 THz": {"by_the_defects": 42, "by_their_mass_alone": 7.6, "by_their_bonds_alone": 33, "in_the_pure_crystal": 680}}}, "lowest_resonance": {"frequency_THz": 8.2}, "the_guest's_neighbours": [{"to": "1 O", "distance_Å": 2.04, "stretching_constant_eV_per_Å2": 8.5}, {"to": "1 O", "distance_Å": 2.06, "stretching_constant_eV_per_Å2": 7.4}, {"to": "1 O", "distance_Å": 2.11, "stretching_constant_eV_per_Å2": 5.1}, {"to": "2 O", "distance_Å": 2.14, "stretching_constant_eV_per_Å2": 4.2}, {"to": "1 O", "stretching_constant_eV_per_Å2": 1.3}, {"to": "1 O", "distance_Å": 2.39, "stretching_constant_eV_per_Å2": -1.8}], "Zr's_neighbours_in_the_pure_crystal": [{"to": "1 O", "distance_Å": 2.06, "stretching_constant_eV_per_Å2": 6.4}, {"to": "1 O", "distance_Å": 2.07, "stretching_constant_eV_per_Å2": 5.7}, {"to": "1 O", "distance_Å": 2.15, "stretching_constant_eV_per_Å2": 3.5}, {"to": "2 O", "distance_Å": 2.17, "stretching_constant_eV_per_Å2": 3.2}, {"to": "1 O", "distance_Å": 2.26, "stretching_constant_eV_per_Å2": 1.2}, {"to": "1 O", "distance_Å": 2.26, "stretching_constant_eV_per_Å2": -0.1}], "principal_stiffnesses_against_moving_that_atom_alone_eV_per_Å2": {"Sn": [18.8, 23.6, 24.5], "Zr in the pure crystal": [21.6, 22.9, 23.0]}}, "HSE06": {"mean_conductivity_at_300_K_W_per_m_K": {"pure": 10.7, "1e17 per cm³": 10.7, "1e18 per cm³": 10.7, "1e19 per cm³": 10.6, "1e20 per cm³": 9.68, "1e21 per cm³": 6.67}, "defects_per_cm3_that_lower_it_by": {"a tenth": 1.1e+20, "half": "over 1e21"}, "with_1e20_defects_per_cm3": {"fall_at_300_K_percent": 9.6, "added_thermal_resistivity_at_300_K_m_K_per_kW": 9.9, "conductivity_at_300_K_with_part_of_the_scattering_W_per_m_K": {"the change of mass alone": 10.6, "the change of the bonds alone": 9.83}, "other_conductivities_W_per_m_K": {"along a, at 300 K": {"pure": 10.7, "with_defects": 9.61}, "along b, at 300 K": {"pure": 12.0, "with_defects": 10.8}, "across a and b, at 300 K": {"pure": 9.44, "with_defects": 8.6}, "at 200 K": {"pure": 17.5, "with_defects": 14.7}, "at 400 K": {"pure": 7.95, "with_defects": 7.41}, "at 600 K": {"pure": 5.42, "with_defects": 5.2}, "with boundaries that limit free paths to 20 nm, at 300 K": {"pure": 5.15, "with_defects": 4.85}, "with boundaries that limit free paths to 100 nm, at 300 K": {"pure": 7.5, "with_defects": 6.8}, "with boundaries that limit free paths to 1000 nm, at 300 K": {"pure": 9.53, "with_defects": 8.56}}, "below_which_half_of_the_heat_is_carried_by_relaxation_times_at_300_K": {"frequency_THz": {"pure": 2.9}, "free_path_nm": {"pure": 27}}, "mean_scattering_rates_of_phonons_at_300_K_per_ns": {"1.5 THz": {"by_the_defects": 2.5, "by_their_mass_alone": 0.048, "in_the_pure_crystal": 54}, "2 THz": {"by_the_defects": 12, "by_their_mass_alone": 0.17, "by_their_bonds_alone": 9.4, "in_the_pure_crystal": 86}, "3 THz": {"by_the_defects": 73, "by_their_mass_alone": 1.6, "by_their_bonds_alone": 63, "in_the_pure_crystal": 170}, "4 THz": {"by_the_defects": 38, "by_their_mass_alone": 6.2, "by_their_bonds_alone": 34, "in_the_pure_crystal": 280}, "6 THz": {"by_the_defects": 27, "by_their_mass_alone": 7.0, "by_their_bonds_alone": 25, "in_the_pure_crystal": 490}, "8 THz": {"by_the_defects": 42, "by_their_mass_alone": 7.3, "by_their_bonds_alone": 34, "in_the_pure_crystal": 690}}}, "lowest_resonance": {"frequency_THz": 6.8}, "the_guest's_neighbours": [{"to": "1 O", "distance_Å": 2.03, "stretching_constant_eV_per_Å2": 8.4}, {"to": "1 O", "distance_Å": 2.05, "stretching_constant_eV_per_Å2": 7.4}, {"to": "1 O", "distance_Å": 2.09, "stretching_constant_eV_per_Å2": 5.5}, {"to": "2 O", "distance_Å": 2.12, "stretching_constant_eV_per_Å2": 4.6}, {"to": "1 O", "stretching_constant_eV_per_Å2": 0.6}, {"to": "1 O", "distance_Å": 2.43, "stretching_constant_eV_per_Å2": -2.4}], "Zr's_neighbours_in_the_pure_crystal": [{"to": "1 O", "distance_Å": 2.05, "stretching_constant_eV_per_Å2": 6.2}, {"to": "1 O", "distance_Å": 2.06, "stretching_constant_eV_per_Å2": 5.4}, {"to": "3 O", "distance_Å": 2.15, "stretching_constant_eV_per_Å2": 3.3}, {"to": "1 O", "distance_Å": 2.25, "stretching_constant_eV_per_Å2": 1.0}, {"to": "1 O", "distance_Å": 2.26, "stretching_constant_eV_per_Å2": -0.5}], "principal_stiffnesses_against_moving_that_atom_alone_eV_per_Å2": {"Sn": [19.1, 24.3, 25.1], "Zr in the pure crystal": [22.1, 23.4, 23.7]}}, "PBEsol": {"mean_conductivity_at_300_K_W_per_m_K": {"pure": 10.8, "1e17 per cm³": 10.8, "1e18 per cm³": 10.8, "1e19 per cm³": 10.8, "1e20 per cm³": 10.2, "1e21 per cm³": 7.69}, "defects_per_cm3_that_lower_it_by": {"a tenth": 2e+20, "half": "over 1e21"}, "with_1e20_defects_per_cm3": {"fall_at_300_K_percent": 5.7, "added_thermal_resistivity_at_300_K_m_K_per_kW": 5.6, "conductivity_at_300_K_with_part_of_the_scattering_W_per_m_K": {"the change of mass alone": 10.8, "the change of the bonds alone": 10.4}, "other_conductivities_W_per_m_K": {"along a, at 300 K": {"pure": 10.4, "with_defects": 9.83}, "along b, at 300 K": {"pure": 12.8, "with_defects": 12.0}, "across a and b, at 300 K": {"pure": 9.34, "with_defects": 8.85}, "at 200 K": {"pure": 17.9, "with_defects": 16.1}, "at 400 K": {"pure": 7.98, "with_defects": 7.68}, "at 600 K": {"pure": 5.42, "with_defects": 5.3}, "with boundaries that limit free paths to 20 nm, at 300 K": {"pure": 5.16, "with_defects": 4.95}, "with boundaries that limit free paths to 100 nm, at 300 K": {"pure": 7.55, "with_defects": 7.11}, "with boundaries that limit free paths to 1000 nm, at 300 K": {"pure": 9.64, "with_defects": 9.05}}, "below_which_half_of_the_heat_is_carried_by_relaxation_times_at_300_K": {"frequency_THz": {"pure": 2.8}, "free_path_nm": {"pure": 28}}, "mean_scattering_rates_of_phonons_at_300_K_per_ns": {"1.5 THz": {"by_the_defects": 0.98, "by_their_mass_alone": 0.053, "by_their_bonds_alone": 0.88, "in_the_pure_crystal": 55}, "2 THz": {"by_the_defects": 3.6, "by_their_mass_alone": 0.19, "by_their_bonds_alone": 3.0, "in_the_pure_crystal": 86}, "3 THz": {"by_the_defects": 34, "by_their_mass_alone": 1.8, "by_their_bonds_alone": 23, "in_the_pure_crystal": 170}, "4 THz": {"by_the_defects": 31, "by_their_mass_alone": 6.1, "by_their_bonds_alone": 22, "in_the_pure_crystal": 270}, "6 THz": {"by_the_defects": 21, "by_their_mass_alone": 6.6, "by_their_bonds_alone": 15, "in_the_pure_crystal": 480}, "8 THz": {"by_the_defects": 41, "by_their_mass_alone": 7.7, "by_their_bonds_alone": 30, "in_the_pure_crystal": 710}}}, "lowest_resonance": {"frequency_THz": 8.2}, "the_guest's_neighbours": [{"to": "1 O", "distance_Å": 2.04, "stretching_constant_eV_per_Å2": 7.8}, {"to": "1 O", "distance_Å": 2.06, "stretching_constant_eV_per_Å2": 6.8}, {"to": "1 O", "distance_Å": 2.12, "stretching_constant_eV_per_Å2": 4.7}, {"to": "1 O", "distance_Å": 2.14, "stretching_constant_eV_per_Å2": 4.2}, {"to": "1 O", "distance_Å": 2.15, "stretching_constant_eV_per_Å2": 3.8}, {"to": "1 O"}, {"to": "1 O", "distance_Å": 2.34, "stretching_constant_eV_per_Å2": -1.0}], "Zr's_neighbours_in_the_pure_crystal": [{"to": "1 O", "distance_Å": 2.05, "stretching_constant_eV_per_Å2": 6.1}, {"to": "1 O", "distance_Å": 2.06, "stretching_constant_eV_per_Å2": 5.7}, {"to": "1 O", "distance_Å": 2.15, "stretching_constant_eV_per_Å2": 3.6}, {"to": "1 O", "distance_Å": 2.15, "stretching_constant_eV_per_Å2": 3.3}, {"to": "1 O", "distance_Å": 2.17, "stretching_constant_eV_per_Å2": 3.3}, {"to": "1 O", "distance_Å": 2.23, "stretching_constant_eV_per_Å2": 1.7}, {"to": "1 O", "distance_Å": 2.25, "stretching_constant_eV_per_Å2": 0.0}], "principal_stiffnesses_against_moving_that_atom_alone_eV_per_Å2": {"Sn": [18.2, 21.9, 23.0], "Zr in the pure crystal": [21.0, 22.5, 22.7]}}}, "structure": {"host": {"cell_in_Å": {"r²SCAN": {"a": 5.153, "b": 5.229, "c": 5.327, "β": 99.356}, "HSE06": {"a": 5.146, "b": 5.204, "c": 5.318, "β": 99.431}, "PBEsol": {"a": 5.128, "b": 5.215, "c": 5.293, "β": 99.557}}, "sites_in_r²SCAN": [["Zr", "4e", 0.2237, 0.0419, 0.2903], ["O", "4e", 0.0506, 0.7425, 0.5215], ["O", "4e", 0.4302, 0.1654, 0.6567]], "starting_structure": "a measured one from the Crystallography Open Database"}, "the_guest's_place_in_r²SCAN_as_fractions_of_the_cell": [0.23, 0.034, 0.3], "nearby_atoms_in_r²SCAN_in_Å_from_the_guest_with_x_along_a_and_y_in_the_plane_of_a_and_b": [["Sn", 0.0, 0.0, 0.0], ["O", 1.74, -1.05, 0.23], ["O", 1.12, 1.54, -0.76], ["O", -0.68, -1.39, -1.44], ["O", 0.74, 0.68, 1.88], ["O", -1.57, 1.14, 0.9], ["O", -1.09, -1.52, 1.16], ["O", -1.2, 1.13, -1.73], ["Zr", 2.49, -0.4, 2.17], ["Zr", -0.44, 2.22, 2.57], ["Zr", -2.26, -2.57, -0.47], ["Zr", -2.69, -0.4, 2.16], ["Zr", 0.39, 2.2, -2.69], ["Zr", -2.25, 2.65, -0.48]]}, "notes": {"on all the methods": ["These values are for this defect alone, spread at random, with no clusters or precipitates. The higher concentrations may be far more than the crystal can dissolve.", "Spin–orbit coupling is left out.", "In r²SCAN, the added resistivity at 1e20 per cm³ changes by 1.2% without the finest mesh of wavevectors, by relaxation times, and by 0.57% if the second neighbours' own force constants come from the strain alone.", "One of the pure crystal's shear moduli can be found from its long waves in two ways, which elasticity requires to agree. As speeds of sound, they differ by 9% in r²SCAN, probably from errors in the supercell's most distant force constants. ", "The fit of r²SCAN's third-order constants leaves 11% of the cubic forces unexplained, against 3 to 6% in most of our crystals, so the pure crystal's scattering is less sure.", "The pure crystal's own force constants and scattering rates were calculated once beforehand, in 842 core-hours, which the runs below leave out."]}, "run_times": ["r²SCAN relaxation in VASP (72 atoms): 679 s on 16 vCPUs (AMD EPYC).", "r²SCAN force constants in VASP, 3 runs (72 atoms): 1,664 to 3,134 s each on 16 vCPUs (AMD EPYC, Intel Xeon).", "the change in the force constants, and the supercell's stability, 4 runs: 1 to 2 s each on 4 vCPUs (AMD EPYC, Intel Xeon).", "r²SCAN relaxation in VASP (144 atoms): 637 s on 32 vCPUs (Intel Xeon).", "r²SCAN force constants in VASP, 8 runs (144 atoms): 899 to 2,310 s each on 32 vCPUs (AMD EPYC, Intel Xeon).", "the T-matrix, and the Boltzmann equation in phono3py, 3 runs: 176 to 188 s each on 16 vCPUs (AMD EPYC, Intel Xeon).", "the scattering's phase shifts, for any resonances, 3 runs: 61 to 67 s each on 16 vCPUs (Intel Xeon).", "HSE06 relaxation in VASP (72 atoms): 755 s on 32 vCPUs (AMD EPYC).", "HSE06 force constants in VASP, 4 runs (72 atoms): 2,135 to 2,943 s each on 32 vCPUs (AMD EPYC, Intel Xeon).", "PBEsol relaxation in VASP (72 atoms): 172 s on 16 vCPUs (AMD EPYC).", "PBEsol force constants in VASP (72 atoms): 1,673 s on 16 vCPUs (AMD EPYC)."]}